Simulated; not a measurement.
{"formula": "CuAl2O4", "space_group": "I4_1/amd", "property": "magnetic ordering temperature, exchange couplings and magnons", "method": {"name": "r²SCAN+U (U = 3 eV on Cu) fit to collinear orders' energies, with a classical Monte Carlo", "program": "The DFT code and UppASD 6.0.2", "known_error": "Our tests had too few crystals with such spins to give its error."}, "notes": ["These values belong to the calculated collinear order, which may well not be the real one, and another order would have others.", "The couplings are from the energies of collinear orders, with the relaxed crystal held. 11 runs were made, in cells of up to 28 atoms. The k-meshes have 32 to 75 points.", "Without a U, this fit gave KCuF₃ five times its measured temperature, so with spins on Cu its temperatures may be far too high.", "The model leaves out anisotropy, which can hold a collinear order against a small gain.", "The Curie–Weiss temperature is much rougher than an ordering temperature, and can have the wrong sign where couplings compete.", "A coupling's neighbours are the number of such pairs that an atom of its first site has, on average.", "With the same couplings, quantum spins S would have mean-field and Curie–Weiss temperatures (S + 1)/S times as large as these classical ones.", "With a U the couplings and magnons may still be too strong. Classical spins order too low, which can hide that in the temperature.", "The remaining notes are on the crystal's structure and ground state.", "In our tests on ten oxides and oxychlorides of divalent Cu, the gap in r²SCAN with a U missed measured ones by 0.4 eV on average, and was from 1.0 too narrow to 0.4 too wide.", "r²SCAN+U can choose the wrong magnetic order, or give one to a crystal that really has none."], "caution": "Some of these results are doubtful; see the notes after them.", "values": {"neel_temperature_K": null, "mean_field_temperature_K": null, "curie_weiss_temperature_K": -17, "model_keeps_the_order": false, "magnon_bandwidth_meV": null, "mean_spins_with_what_they_induce_μB": {"Cu": 1.0}, "chief_couplings": [{"pair": "Cu–Cu", "distance_Å": 3.49, "neighbours": 4, "spins": "half opposed", "J_meV": 0.15}, {"pair": "Cu–Cu", "distance_Å": 5.63, "neighbours": 8, "spins": "opposed", "J_meV": -0.51}, {"pair": "Cu–Cu", "distance_Å": 5.85, "neighbours": 4, "spins": "parallel", "J_meV": -0.15}, {"pair": "Cu–Cu", "distance_Å": 6.43, "neighbours": 4, "spins": "half opposed", "J_meV": -0.09}]}, "structure": {"origin_choice": 2, "cell": {"a": 5.851, "c": 7.637}, "sites": [["Cu", "4a", 0, 0.75, 0.125], ["Al", "8d", 0, 0, 0.5], ["O", "16h", 0, 0.0377, 0.2534]], "relaxed_in": "r²SCAN+U (U = 3 eV on Cu)", "starting_structure": "a calculated one from the Open Quantum Materials Database"}, "ground_state": {"method": "r²SCAN+U", "program": "dft", "energy_above_hull_meV_per_atom": 42, "magnetic_order": "antiferromagnetic"}, "notes_on_the_results": {"notes": ["They are fitted to E = −Σ J e·e over pairs of unit vectors, so a positive J favours parallel spins. There are 4 couplings, out to 6.4 Å, which take in those of longer bonds. The fit misses the energies by 0.02 meV per spin, where those energies span 4.2 meV per spin.", "All of one atom's couplings add up to: Cu +3.47 meV. In such a sum each counts as positive where it favours this order. In the model, parallel spins lie 3.9 meV per spin above this order, with the structure held.", "Cooled in UppASD, the model ends in a spiral or canted state, 0.04 meV per spin below this order. That gain is 2.4% of the cooled state's energy. In that state the Cu–Cu pairs at 3.49 Å that are opposed in this order have a mean cosine of +0.10, and the Cu–Cu pairs at 3.49 Å that are parallel in this order have a mean cosine of +0.11.", "In a classical Monte Carlo (UppASD) the cooled state orders at 10.0 K, against 14 K in mean field. Since that state isn't the collinear order that was calculated, neither of its temperatures is given as a value."]}, "run_times": {"this_property": ["r²SCAN+U single point, 11 runs (spin-polarised): from 8 s (14 atoms, 75 k-points) to 29 s (28 atoms, 32 k-points) on 4 vCPUs (AMD EPYC), summing to 3.5 min.", "UppASD, classical Heisenberg Monte Carlo temperature scan with the model's ground state (4 spins and 40 couplings per cell, supercells of some thousands of spins): 32 s on 16 vCPUs (AMD EPYC).", "Together these used 22 vCPU-minutes."]}}